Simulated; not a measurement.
{"formula": "La12Ni6Bi", "space_group": "Im-3", "property": "orbital make-up of the electronic states", "method": {"name": "r²SCAN, with Löwdin's projections of the states", "program": "our DFT code", "known_error": "In our tests on 61 crystals, our DFT code and VASP agreed within 0.05 eV on a centre and 1 point on a share nine times in ten, but another choice of orbitals often changes a share by 10 to 60% of itself, and typically moves a centre by 0.1 eV, or by 0.3 for an early metal's d and 0.7 for a metal's p."}, "notes": ["Our DFT code projects the states on free atoms' orbitals, made orthogonal by Löwdin's method, and our own script averages over energy, so counts and shares are approximate.", "A shell's centre is the mean energy of the middle 80% of its filled states, over all its element's atoms, and its marks are the means around their 10% and 90% points. Its count includes its share of the bonds, so a formally empty shell has one too.", "Energies are from the Fermi level, and states are counted down to −12 eV, or −17 for La 5d, Bi 6s and Bi 6p. A shell may have gaps between its marks, so its centre is a mean and needn't be a level. Weight in a distant band can pull a mark far out, and the centre too.", "Densities of states are of both spins, and are converged to about 5%, except beside narrow peaks and in dips. Those at the Fermi level are averaged over about 0.1 eV, so beside a steep edge they take in its tail.", "The rest of the states lies in shells that aren't named, such as most elements' outer s, or in no orbital, as between the atoms. Most metals' empty p shells aren't projected on, so their neighbours' counts and shares take in part of that weight.", "The d shell of La is wide enough to take in part of the neighbours' states, so its weight in the filled states and at the Fermi level can be too high.", "The f shell of La is empty in the free atom, so its count is mixed in from other states, and its weight in the filled states and at the Fermi level depends much on the projection.", "These states are calculated without spin–orbit coupling, which would split Bi 6p."], "values": {"filled_shells": {"La 5d": {"electrons_per_atom": 2.3, "centre_eV": -1.62, "lower_mark_eV": -3.2, "upper_mark_eV": -0.2}, "La 4f": {"electrons_per_atom": 0.2, "centre_eV": -1.48, "lower_mark_eV": -2.7, "upper_mark_eV": -0.2}, "Ni 3d": {"electrons_per_atom": 8.8, "centre_eV": -2.14, "lower_mark_eV": -2.7, "upper_mark_eV": -1.4}, "Bi 6s": {"electrons_per_atom": 1.7, "centre_eV": -10.97, "lower_mark_eV": -11.0, "upper_mark_eV": -10.2}, "Bi 6p": {"electrons_per_atom": 3.7, "centre_eV": -2.59, "lower_mark_eV": -3.2, "upper_mark_eV": -1.2}}, "states_at_the_fermi_level_per_eV_per_atom": 1.21, "mean_states_per_eV_per_atom_in_ranges_from_the_fermi_level": {"−1.5 to 0 eV": 0.9, "−0.3 to 0 eV": 0.9, "0 to 0.3 eV": 1.22, "0 to 1.5 eV": 1.29}, "shares_at_the_fermi_level_percent": {"La 5d": 67, "Ni 3d": 8, "La 4f": 7, "Bi 6p": 1, "the rest": 16}, "states_at_the_fermi_level_per_eV_per_atom_of_its_element": {"La 5d": 1.3, "La 4f": 0.13, "Ni 3d": 0.29, "Bi 6s": 0.058, "Bi 6p": 0.34}}, "structure": {"cell": {"a": 10.283}, "sites": [["La", "24g", 0, 0.1826, 0.3146], ["Ni", "12e", 0.1238, 0, 0.5], ["Bi", "2a", 0, 0, 0]], "relaxed_in": "r²SCAN", "starting_structure": "a calculated one from the Alexandria database"}, "ground_state": {"method": "r²SCAN", "program": "our DFT code", "energy_above_hull_meV_per_atom": 8, "magnetic_order": "none"}, "notes_on_the_results": {"notes": ["Within 1.5 eV of the Fermi level the density of states, per eV and atom and averaged over about 0.1 eV, is highest (1.75) at the upper end of that range. Within 1.5 eV of the Fermi level it is lowest (0.61) at −0.35 eV."]}, "run_times": {"this_property": ["Our DFT code, r²SCAN single point with density of states (19 atoms, 5×5×5 k-mesh, 9×9×9 k-mesh for the density of states): 36 s on 16 vCPUs (AMD EPYC)."]}}